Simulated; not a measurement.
{"formula": "LiBr", "space_group": "Fm-3m", "property": "relaxed structure and ground state", "method": {"name": "B3LYP", "program": "dft", "in_general": "The crystal is relaxed with density functional theory in a plane-wave PAW code, using B3LYP, a hybrid functional that was fitted to molecules, with a fifth of exact exchange, with spin. DFT starts from a learned potential's guess (PET-MAD or PET-OMat) where that lies near the starting structure, and from the starting structure too where the guess goes far. A few collinear magnetic orders are tried wherever a moment survives, and the relaxation keeps the starting symmetry unless such an order lowers it. All this is at 0 K, for perfectly ordered crystals, without zero-point energy, spin–orbit coupling, a Hubbard U or long-range dispersion forces. Here r²SCAN relaxes each crystal first and searches its magnetic orders. B3LYP then relaxes it again on a coarser k-mesh, and its energy is corrected to the usual mesh by the change that r²SCAN shows between the two. In HSE06, where we tested it, that leaves an error of about 2 meV per atom in an insulator, and up to 20 in a metal. Where both functionals give a crystal no moments and a gap of over 0.15 eV, and r²SCAN shows that the coarser mesh displaces its structure, that is corrected in the same way."}, "structure": {"cell": {"a": 5.57}, "sites": [["Li", "4a", 0, 0, 0], ["Br", "4b", 0.5, 0.5, 0.5]], "relaxed_in": "B3LYP", "starting_structure": "a measured one from the Crystallography Open Database", "before_relaxation": {"space_group": "Fm-3m", "cell": {"a": 5.501}, "sites": [["Li", "4a", 0, 0, 0], ["Br", "4b", 0.5, 0.5, 0.5]]}}, "values": {"volume_Å3_per_atom": 21.6, "density_g_per_cm3": 3.34, "formation_energy_eV_per_atom": -1.748, "band_gap_eV": 6.43, "least_direct_gap_eV": 6.43, "magnetic_order": "none"}, "measured": ["Measured at an unlisted temperature: a = 5.501 Å (Wyckoff, Crystal Structures, volume 1, 1963; COD 9008664). The relaxed volume is 3.8% larger."], "notes_on_the_results": {"notes": ["Relaxed LiBr: space group Fm-3m, 2 atoms in the primitive cell, 21.60 Å³ per atom, 3.34 g/cm³", "Neighbours: Li has 6 Br at 2.78 Å [LiBr₆ octahedron]. Br has 6 Li at 2.78 Å. The shortest Li–Li distance is 3.94 Å.", "Formation energy: −1.748 eV per atom, from bcc Li (space group Im-3m) and solid Br₂ (space group Cmce).", "Magnetism: no moments.", "r²SCAN had relaxed the crystal to 20.58 Å³ per atom.", "Band gap (B3LYP): 6.43 eV, direct, at Γ. The valence bands are as high at a point near k = (0.13, 0.13, 0), to within 0.01 eV. On this structure r²SCAN's gap is 5.65 eV, and direct. Here k is in the reciprocal axes of the conventional cell."]}, "run_times": {"this_calculation": ["r²SCAN single point, 4 runs (2 atoms): from 1 s (6×6×6 k-mesh, spin-polarised) to 1 s (4×4×4 k-mesh) on 4 vCPUs (Intel Xeon), summing to 4 s.", "r²SCAN relaxation (2 atoms, 6×6×6 k-mesh, 3 steps): 2 s on 4 vCPUs (Intel Xeon 6975P-C).", "B3LYP relaxation (2 atoms, 4×4×4 k-mesh, 3 steps): 3 s on 16 vCPUs (Intel Xeon).", "r²SCAN single point with band energies, 2 runs (2 atoms, 6×6×6 k-mesh): 1 s (bands at 69 k-points) and 1 s (bands at 9 k-points) on 4 vCPUs.", "B3LYP single point with band energies (2 atoms, 5×5×5 k-mesh, bands at 1 k-point): 3 s on 16 vCPUs (Intel Xeon).", "Together these used 2.1 vCPU-minutes."]}}